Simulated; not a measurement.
{"formula": "BaSrNiO4", "space_group": "I4mm", "property": "orbital make-up of the electronic states", "method": {"name": "r²SCAN+U (U = 2.4 eV on Ni), with Löwdin's projections of the states", "program": "our DFT code", "known_error": "In our tests on eleven compounds of Cr to Ni, VASP's U, which acts on other orbitals than our DFT code's, gave the d states 1 to 9 points more of the valence edge, in one made the lowest empty state another band's, and moved the d states' centre up by up to 0.4 eV and the anion's p down by up to 0.6 in the five where those were compared, while another choice of orbitals often changes a share by 10 to 60% of itself."}, "notes": ["Our DFT code projects the states on free atoms' orbitals, made orthogonal by Löwdin's method, and our own script averages over energy, so counts and shares are approximate.", "A shell's centre is the mean energy of the middle 80% of its filled states, over all its element's atoms, and its marks are the means around their 10% and 90% points. Its count includes its share of the bonds, so a formally empty shell has one too.", "What a shell has below the lowest energy that is counted, as in the 2s bands of N, O and F, is left out, so its count can be short.", "Energies are from the Fermi level, and states are counted down to −12 eV, or −17 for Ba 5p. A shell may have gaps between its marks, so its centre is a mean and needn't be a level. Weight in a distant band can pull a mark far out, and the centre too.", "The U lowers the filled states of the shell that it acts on and raises the empty ones, so these figures depend on its size.", "Densities of states are of both spins, and are converged to about 5%, except beside narrow peaks and in dips. Those at the Fermi level are averaged over about 0.1 eV, so beside a steep edge they take in its tail.", "The rest of the states lies in shells that aren't named, such as most elements' outer s, or in no orbital, as between the atoms. Most metals' empty p shells aren't projected on, so their neighbours' counts and shares take in part of that weight.", "The empty d shells of Ba and Sr are projected on for the shares, and not for the counts.", "The d shells of Ba and Sr are wide enough to take in part of the neighbours' states, so their weight at the Fermi level can be too high.", "These states are calculated without spin–orbit coupling, which would split Ba 5p.", "The remaining notes are on the crystal's structure and ground state.", "r²SCAN+U can choose the wrong magnetic order, or give one to a crystal that really has none."], "caution": "The crystal's structure or ground state is in some doubt; see the notes after the results.", "values": {"filled_shells": {"Ba 5p": {"electrons_per_atom": 5.9, "centre_eV": -10.15, "lower_mark_eV": -10.5, "upper_mark_eV": -8.4}, "Ni 3d": {"electrons_per_atom": 8.0, "centre_eV": -3.55, "lower_mark_eV": -4.9, "upper_mark_eV": -0.9}, "O 2p": {"electrons_per_atom": 5.1, "centre_eV": -1.79, "lower_mark_eV": -4.5, "upper_mark_eV": -0.4}}, "states_at_the_fermi_level_per_eV_per_atom": 0.59, "mean_states_per_eV_per_atom_in_ranges_from_the_fermi_level": {"−1.5 to 0 eV": 1.34, "−0.3 to 0 eV": 0.6, "0 to 0.3 eV": 0.24, "0 to 1.5 eV": 0.12}, "shares_at_the_fermi_level_percent": {"O 2p": 91, "Ni 3d": 3, "Sr 4d": 1, "Ba 5d": 1, "the rest": 3}, "states_at_the_fermi_level_per_eV_per_atom_of_its_element": {"Ba 5d": 0.049, "Sr 4d": 0.05, "Ni 3d": 0.11, "O 2p": 0.94}}, "structure": {"cell": {"a": 3.913, "c": 12.684}, "sites": [["Ba", "2a", 0, 0, 0], ["Sr", "2a", 0, 0, 0.2814], ["Ni", "2a", 0, 0, 0.6445], ["O", "2a", 0, 0, 0.4912], ["O", "2a", 0, 0, 0.7951], ["O", "4b", 0, 0.5, 0.1503]], "relaxed_in": "r²SCAN+U (U = 2.4 eV on Ni)", "starting_structure": "a calculated one from the Alexandria database"}, "ground_state": {"method": "r²SCAN+U", "program": "our DFT code", "energy_above_hull_meV_per_atom": 96, "magnetic_order": "ferrimagnetic"}, "notes_on_the_results": {"notes": ["Within 1.5 eV of the Fermi level the density of states, per eV and atom and averaged over about 0.1 eV, is highest (1.83) at −1.20 eV. It stays above half of that from −1.58 to −0.33 eV, which reaches beyond those 1.5 eV. Within 1.5 eV of the Fermi level it is lowest (0.075) at +0.60 eV.", "The remaining notes are on the crystal's structure and ground state.", "The electrons with a U may settle in several states, and this is the lowest that a search found in this cell.", "The crystal comes out as a metal with its U, which suits insulators: a U favours moments, and an order of charges or orbitals that would open a gap can be missed."]}, "run_times": {"this_property": ["Our DFT code, r²SCAN+U single point with density of states, 2 runs (7 atoms, 10×10×10 k-mesh, 18×18×18 k-mesh for the density of states, spin-polarised): 51 to 56 s each on 16 vCPUs (AMD EPYC).", "Of these, the runs added for the analysis of the shells (methods run: r²SCAN+U) used 15 vCPU-minutes.", "Of these, the runs added for the analysis of the Fermi level (methods run: r²SCAN+U) used 14 vCPU-minutes.", "A calculation may also rest on runs that weren't added for it."]}}